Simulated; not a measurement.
{"material": "P6₃/mmc Ru₂B₃(10-11) on Fm-3m Pd(100)", "family": "joints between two conductors", "design": {"substrate": "Pd", "film": "Ru2B3", "fit": 1}, "method": "One abrupt interface between two stoichiometric slabs in vacuum, at 0 K, with the film strained to the substrate. Indices are on the axes of each space group's standard setting. Each crystal was relaxed beforehand in r²SCAN+rVV10 in VASP. The learned potential PET-MAD ranked its faces and endings, and with D3 chose the arrangement, and but for magnetic metals and some other magnets set the film's thinning and inner displacements and each slab's far face, which DFT holds as they are. r²SCAN+rVV10 in our DFT code (PAW, 480 eV, dipole correction) relaxed up to 6 Å on each side of the interface, and the same atoms of each slab alone, for up to three pairs of endings. The values are those of the pair with the highest work of separation less the cost of its two cuts, which is the potential's less what the bare slabs gain in DFT.", "check_against_measurements": {"summary": "The works were compared with published values for 30 pairs. The 6 pairs of solid elements, whose values rest on estimated surface energies, were 0.27 J/m² off (root mean square), but the 24 of a metal on a carbide, nitride or boride, mostly measured as liquid drops and then raised by 28% (the median by which the solid metals' calculated surface energies exceed their liquids' measured surface tensions), were 1.3 J/m² too high on average, and their differences hardly beat predicting none (1.15 against 1.26 J/m²). The work functions of 41 faces, nearly all of elements, were 0.31 eV off, and 0.11 eV too low on average. Works between other compounds, and the distance, are unchecked. About a fifth of the library was added after this comparison: most of its magnets, ordered alloys and semimetals, every crystal of over 24 atoms, and those with Pr, Nd or a noble gas.", "properties": {"work of separation": {"bar": "missed, with an error in a change of 1.18 J/m², against a bar of 0.45 and 1.44 for predicting no change", "least_change_taken_as_resolved": "1.45 J/m²"}, "contact potential": {"bar": "missed, with an error in a change of 0.41 eV, against a bar of 0.30 and 0.82 for predicting no change", "least_change_taken_as_resolved": "0.45 eV"}}}, "warnings": ["Nothing tests how far the two crystals would react in time, or whether this interface could be grown. Other faces, endings or oxygen contents can give very different values."], "substrate": {"formula": "Pd", "space_group": "Fm-3m", "lattice_lengths_A": [3.897, 3.897, 3.897], "face": "(100)", "cells_in_the_ending": 1, "outer_planes_before_relaxing": "Pd, Pd at 1.9 Å", "bare_work_function_eV": 5.18}, "film": {"formula": "Ru2B3", "space_group": "P6_3/mmc", "lattice_lengths_A": [2.907, 2.907, 12.76], "face": "(10-11)", "cells_in_the_ending": 1, "outer_planes_before_relaxing": "B₂, RuB at 0.5 Å, Ru₂ at 1.0 Å, RuB at 1.5 Å", "on_the_relaxed_bare_face": "each element's outermost atom lies at a depth of 0.0 Å for B and 0.4 Å for Ru", "note": "The lattice lengths are the unstrained crystal's, and the bare levels the strained film's.", "bare_work_function_eV": 5.34}, "fit": "3 cells of Ru₂B₃(10-11) on 15 of Pd(100), with [1-210] along [01-2], in 113.9 Å² and 240 atoms; the film is strained by +0.5% and −0.1% in the plane and −0.1% along its normal", "values": {"work_of_separation_J_per_m2": 4.47, "shortest_distance_across_A": 1.99, "contact_potential_eV": 0.15}, "standard_errors": {}, "definitions": {"work_of_separation_J_per_m2": "The energy to part the interface into two relaxed slabs, with the film still strained.", "shortest_distance_across_A": "The shortest distance between an atom of the substrate and one of the film.", "contact_potential_eV": "The film's work function less the substrate's, on the bare faces that join."}, "search": ["the learned potential PET-MAD, with D3's dispersion, relaxed 32 placings of 2 pairs of endings, and has a work of separation of 4.64 J/m² for this one", "Ru₂B₃ ends, before relaxing and in one cell of its face, in B₂, RuB at 0.5 Å, Ru₂ at 1.0 Å, RuB at 1.5 Å"], "other_endings": ["in the same DFT with Ru₂B₃ ending in Ru, RuB at 0.5 Å, B₂ at 1.0 Å, B₂ at 1.6 Å (the cut goes through a plane of Ru₂, and leaves it partly filled, with Ru), which ranks 0.61 J/m² behind: contact potential −0.24 eV and work of separation 4.00 J/m², with a bare work function of 4.94 eV for Ru₂B₃ and B–Pd nearest across (its joined cell's furthest atom, of Pd, moved 1.30 Å; less sure, for a rearranged joined cell)"], "bonding": "shortest distance across 1.99 Å (B–Pd, the film's atom first); contacts within 1.17 times their covalent radii and 0.7 Å of both atoms' shortest: B–Pd 18.4 per nm² at 1.99–2.60 Å, Ru–Pd 12.3 per nm² at 2.52–3.20 Å", "structure": {"cell_A": [[2.756, 8.267, 0.0], [-13.779, 0.0, 0.0], [0.0, 0.0, 35.84]], "symbols": "Pd Pd Pd Pd Pd Pd Pd Pd Pd Pd Pd Pd Pd Pd Pd Pd Pd Pd Pd Pd Pd Pd Pd Pd Pd Pd Pd Pd Pd Pd Pd Pd Pd Pd Pd Pd Pd Pd Pd Pd Pd Pd Pd Pd Pd Pd Pd Pd Pd Pd Pd Pd Pd Pd Pd Pd Pd Pd Pd Pd Pd Pd Pd Pd Pd Pd Pd Pd Pd Pd Pd Pd Pd Pd Pd Pd Pd Pd Pd Pd Pd Pd Pd Pd Pd Pd Pd Pd Pd Pd B B B Ru Ru Ru Ru B B B B B B Ru Ru Ru Ru B B B B B B Ru Ru Ru Ru B B B B B B Ru Ru Ru Ru B B B B B B Ru Ru Ru Ru B B B B B B Ru Ru Ru Ru B B B B B B Ru Ru Ru Ru B B B B B B Ru Ru Ru Ru B B B B B B Ru Ru Ru Ru B B B B B B Ru Ru Ru Ru B B B B B B Ru Ru Ru Ru B B B B B B Ru Ru Ru Ru B B B B B B Ru Ru Ru Ru B B B B B B Ru Ru Ru Ru B B B B B B Ru Ru Ru Ru B B B", "substrate_atoms": 90, "positions_from_the_learned_potential_A": [[-9.64, 1.38, 6.59], [-11.02, 0.0, 8.51], [-9.64, 1.38, 10.44], [-11.01, 0.04, 12.39], [-9.65, 1.5, 14.4], [-10.85, 0.32, 16.57], [-9.64, 4.13, 6.59], [-11.02, 2.76, 8.51], [-9.64, 4.13, 10.44], [-11.05, 2.75, 12.4], [-9.69, 4.16, 14.29], [-11.17, 2.84, 16.42], [-9.64, 6.89, 6.59], [-11.02, 5.51, 8.51], [-9.64, 6.89, 10.44], [-11.03, 5.5, 12.37], [-9.57, 6.87, 14.31], [-10.87, 5.4, 16.28], [-6.89, 1.38, 6.59], [-8.27, 0.0, 8.51], [-6.89, 1.38, 10.44], [-8.29, 0.02, 12.36], [-6.94, 1.4, 14.2], [-8.14, 0.25, 16.35], [-6.89, 4.13, 6.59], [-8.27, 2.76, 8.51], [-6.89, 4.13, 10.44], [-8.3, 2.79, 12.36], [-7.01, 4.24, 14.31], [-8.44, 3.24, 16.56], [-6.89, 6.89, 6.59], [-8.27, 5.51, 8.51], [-6.89, 6.89, 10.44], [-8.27, 5.55, 12.36], [-6.89, 7.04, 14.38], [-8.26, 6.0, 16.59], [-4.13, 1.38, 6.59], [-5.51, 0.0, 8.51], [-4.13, 1.38, 10.44], [-2.75, 8.24, 12.35], [-4.1, 1.35, 14.18], [-2.58, 8.23, 16.08], [-4.13, 4.13, 6.59], [-5.51, 2.76, 8.51], [-4.13, 4.13, 10.44], [-5.53, 2.79, 12.35], [-4.19, 4.15, 14.27], [-5.7, 2.72, 16.06], [-4.13, 6.89, 6.59], [-5.51, 5.51, 8.51], [-4.13, 6.89, 10.44], [-5.53, 5.55, 12.39], [-4.15, 6.92, 14.28], [-5.65, 5.57, 16.25], [-1.38, 1.38, 6.59], [-2.75, 0.0, 8.51], [-1.38, 1.38, 10.44], [0.05, 8.23, 12.36], [-1.34, 1.31, 14.31], [0.24, 8.18, 16.35], [-1.38, 4.13, 6.59], [-2.75, 2.76, 8.51], [-1.38, 4.13, 10.44], [-2.73, 2.76, 12.36], [-1.37, 4.06, 14.37], [-2.97, 2.62, 16.21], [-1.38, 6.89, 6.59], [-2.75, 5.51, 8.51], [-1.38, 6.89, 10.44], [-2.74, 5.5, 12.39], [-1.27, 6.82, 14.29], [-2.79, 5.5, 16.16], [-12.4, 1.38, 6.59], [-13.78, 0.0, 8.51], [-12.4, 1.38, 10.44], [-10.98, 8.26, 12.39], [-12.38, 1.37, 14.42], [-10.85, 8.05, 16.24], [-12.4, 4.13, 6.59], [0.0, 2.76, 8.51], [-12.4, 4.13, 10.44], [0.01, 2.73, 12.4], [1.33, 4.09, 14.4], [-0.28, 2.52, 16.51], [1.38, 6.89, 6.59], [0.0, 5.51, 8.51], [1.38, 6.89, 10.44], [0.02, 5.46, 12.38], [1.44, 6.8, 14.34], [0.03, 5.34, 16.52], [2.17, 7.61, 29.25], [-7.87, 7.88, 29.21], [-3.38, 0.28, 28.84], [-12.58, 0.27, 28.88], [-5.39, 0.94, 28.41], [-1.48, 1.17, 28.42], [-6.32, 7.38, 28.01], [-3.51, 1.85, 28.08], [-8.29, 8.03, 27.5], [-6.21, 2.75, 27.64], [0.14, 0.63, 27.06], [-7.83, 6.35, 26.89], [-2.48, 1.5, 26.52], [-9.88, 7.03, 26.44], [-4.51, 2.18, 26.08], [1.28, 7.91, 25.94], [-7.13, 3.06, 25.54], [-3.51, 0.32, 25.54], [-8.25, 6.49, 25.1], [-6.13, 1.2, 25.0], [-10.89, 7.37, 24.57], [-6.9, 7.57, 24.45], [0.28, 8.24, 24.04], [-8.95, 8.25, 24.03], [-4.51, 0.65, 23.61], [-0.55, 0.87, 23.49], [-7.14, 1.53, 23.07], [-2.59, 1.54, 23.06], [-7.34, 7.71, 22.65], [-5.21, 2.42, 22.53], [-12.7, 0.33, 22.11], [-6.92, 6.04, 21.98], [-1.53, 1.2, 21.57], [-8.95, 6.71, 21.57], [-3.58, 1.87, 21.19], [2.21, 7.62, 21.03], [-6.24, 2.74, 20.66], [-2.56, 0.02, 20.59], [-7.36, 6.16, 20.17], [-5.23, 0.89, 20.09], [-9.97, 7.05, 19.56], [-7.87, 1.74, 19.53], [1.23, 7.99, 19.05], [-8.04, 7.89, 19.12], [-3.57, 0.37, 18.76], [-13.42, 0.6, 18.61], [-6.26, 1.24, 18.3], [-1.64, 1.27, 17.96], [-6.57, 7.24, 17.57], [-4.4, 2.15, 17.69], [1.25, 4.85, 29.25], [-8.79, 5.12, 29.21], [-1.55, 5.79, 28.84], [-10.74, 5.79, 28.88], [-3.55, 6.46, 28.41], [0.36, 6.69, 28.42], [-7.24, 4.63, 28.01], [-1.67, 7.36, 28.08], [-9.21, 5.28, 27.5], [-4.37, 8.27, 27.64], [1.98, 6.14, 27.06], [-8.75, 3.6, 26.89], [-0.64, 7.02, 26.52], [-10.8, 4.28, 26.44], [-2.68, 7.7, 26.08], [0.36, 5.15, 25.94], [-8.05, 0.3, 25.54], [-1.68, 5.83, 25.54], [-9.16, 3.73, 25.1], [-4.3, 6.71, 25.0], [-11.81, 4.62, 24.57], [-7.82, 4.82, 24.45], [-0.64, 5.49, 24.04], [-9.87, 5.49, 24.03], [-2.67, 6.16, 23.61], [1.28, 6.38, 23.49], [-5.3, 7.04, 23.07], [-0.75, 7.05, 23.06], [-8.26, 4.96, 22.65], [-3.37, 7.93, 22.52], [-10.87, 5.84, 22.11], [-7.84, 3.29, 21.98], [0.3, 6.72, 21.57], [-9.87, 3.97, 21.56], [-1.74, 7.38, 21.17], [1.3, 4.86, 21.03], [-4.4, 8.25, 20.64], [-0.72, 5.52, 20.6], [-8.29, 3.41, 20.17], [-3.38, 6.39, 20.07], [-10.86, 4.34, 19.55], [-6.05, 7.24, 19.44], [0.31, 5.21, 19.04], [-8.93, 5.15, 19.09], [-1.73, 5.85, 18.77], [-11.61, 6.13, 18.58], [-4.41, 6.73, 18.27], [0.18, 6.83, 18.08], [-7.24, 4.56, 17.67], [-2.58, 7.65, 18.0], [0.34, 2.1, 29.25], [-9.7, 2.37, 29.21], [-2.47, 3.04, 28.84], [-11.66, 3.03, 28.88], [-4.47, 3.7, 28.41], [-0.56, 3.93, 28.42], [-8.16, 1.87, 28.01], [-2.59, 4.61, 28.08], [-10.13, 2.52, 27.5], [-5.29, 5.51, 27.64], [1.06, 3.38, 27.06], [-9.67, 0.84, 26.89], [-1.56, 4.26, 26.52], [-11.72, 1.52, 26.44], [-3.59, 4.94, 26.08], [-0.56, 2.4, 25.94], [-6.21, 5.81, 25.54], [-2.59, 3.08, 25.54], [-10.08, 0.97, 25.1], [-5.22, 3.95, 25.0], [-12.72, 1.86, 24.57], [-8.74, 2.06, 24.45], [-1.56, 2.73, 24.04], [-10.79, 2.74, 24.03], [-3.59, 3.4, 23.61], [0.36, 3.63, 23.49], [-6.22, 4.29, 23.07], [-1.67, 4.29, 23.06], [-9.18, 2.2, 22.65], [-4.29, 5.17, 22.53], [-11.78, 3.09, 22.11], [-8.76, 0.53, 21.98], [-0.61, 3.96, 21.57], [-10.79, 1.21, 21.56], [-2.65, 4.63, 21.18], [0.38, 2.1, 21.03], [-5.31, 5.5, 20.64], [-1.63, 2.76, 20.6], [-9.21, 0.63, 20.17], [-4.28, 3.63, 20.12], [-11.78, 1.56, 19.57], [-6.95, 4.49, 19.48], [-0.61, 2.43, 19.04], [-9.84, 2.38, 19.07], [-2.64, 3.1, 18.78], [-12.49, 3.36, 18.62], [-5.3, 3.95, 18.34], [-0.7, 4.0, 18.09], [-8.3, 1.67, 17.81], [-3.51, 4.88, 17.89]], "relaxed_positions_A": [[-9.64, 1.38, 6.59], [-11.02, 0.0, 8.51], [-9.64, 1.38, 10.44], [-11.01, 0.05, 12.39], [-9.66, 1.49, 14.43], [-10.91, 0.32, 16.59], [-9.64, 4.13, 6.59], [-11.02, 2.76, 8.51], [-9.64, 4.13, 10.44], [-11.04, 2.76, 12.4], [-9.67, 4.18, 14.33], [-11.08, 2.89, 16.5], [-9.64, 6.89, 6.59], [-11.02, 5.51, 8.51], [-9.64, 6.89, 10.44], [-11.02, 5.5, 12.37], [-9.57, 6.9, 14.33], [-10.89, 5.46, 16.31], [-6.89, 1.38, 6.59], [-8.27, 0.0, 8.51], [-6.89, 1.38, 10.44], [-8.3, 0.03, 12.36], [-6.97, 1.42, 14.22], [-8.19, 0.24, 16.4], [-6.89, 4.13, 6.59], [-8.27, 2.76, 8.51], [-6.89, 4.13, 10.44], [-8.31, 2.79, 12.36], [-6.98, 4.24, 14.3], [-8.34, 3.2, 16.51], [-6.89, 6.89, 6.59], [-8.27, 5.51, 8.51], [-6.89, 6.89, 10.44], [-8.28, 5.56, 12.36], [-6.91, 7.03, 14.39], [-8.28, 5.98, 16.63], [-4.13, 1.38, 6.59], [-5.51, 0.0, 8.51], [-4.13, 1.38, 10.44], [-2.76, 8.24, 12.36], [-4.1, 1.34, 14.19], [-2.63, 8.23, 16.06], [-4.13, 4.13, 6.59], [-5.51, 2.76, 8.51], [-4.13, 4.13, 10.44], [-5.53, 2.78, 12.35], [-4.19, 4.14, 14.28], [-5.66, 2.7, 16.08], [-4.13, 6.89, 6.59], [-5.51, 5.51, 8.51], [-4.13, 6.89, 10.44], [-5.53, 5.55, 12.38], [-4.18, 6.92, 14.28], [-5.65, 5.57, 16.28], [-1.38, 1.38, 6.59], [-2.75, 0.0, 8.51], [-1.38, 1.38, 10.44], [0.05, 8.23, 12.35], [-1.33, 1.32, 14.31], [0.2, 8.18, 16.34], [-1.38, 4.13, 6.59], [-2.75, 2.76, 8.51], [-1.38, 4.13, 10.44], [-2.73, 2.75, 12.37], [-1.35, 4.07, 14.37], [-2.93, 2.61, 16.21], [-1.38, 6.89, 6.59], [-2.75, 5.51, 8.51], [-1.38, 6.89, 10.44], [-2.74, 5.49, 12.39], [-1.26, 6.82, 14.29], [-2.79, 5.5, 16.15], [-12.4, 1.38, 6.59], [-13.78, 0.0, 8.51], [-12.4, 1.38, 10.44], [-10.98, 8.26, 12.38], [-12.36, 1.39, 14.43], [-10.88, 8.11, 16.24], [-12.4, 4.13, 6.59], [0.0, 2.76, 8.51], [-12.4, 4.13, 10.44], [0.03, 2.74, 12.39], [1.36, 4.09, 14.43], [-0.22, 2.56, 16.5], [1.38, 6.89, 6.59], [0.0, 5.51, 8.51], [1.38, 6.89, 10.44], [0.02, 5.46, 12.37], [1.43, 6.81, 14.34], [0.03, 5.37, 16.51], [2.17, 7.6, 29.27], [-7.87, 7.87, 29.23], [-3.39, 0.27, 28.86], [-12.58, 0.26, 28.9], [-5.39, 0.93, 28.43], [-1.48, 1.16, 28.44], [-6.33, 7.37, 28.02], [-3.51, 1.84, 28.1], [-8.29, 8.02, 27.51], [-6.21, 2.74, 27.65], [0.14, 0.62, 27.08], [-7.83, 6.34, 26.91], [-2.48, 1.49, 26.54], [-9.89, 7.02, 26.46], [-4.51, 2.17, 26.1], [1.27, 7.9, 25.96], [-7.13, 3.05, 25.56], [-3.51, 0.31, 25.56], [-8.25, 6.48, 25.12], [-6.14, 1.19, 25.02], [-10.89, 7.36, 24.59], [-6.9, 7.56, 24.47], [0.28, 8.23, 24.06], [-8.95, 8.24, 24.05], [-4.51, 0.63, 23.63], [-0.56, 0.86, 23.51], [-7.14, 1.52, 23.09], [-2.59, 1.52, 23.08], [-7.34, 7.7, 22.67], [-5.21, 2.4, 22.55], [-12.7, 0.31, 22.13], [-6.92, 6.04, 22.0], [-1.55, 1.19, 21.6], [-8.95, 6.7, 21.59], [-3.59, 1.86, 21.21], [2.21, 7.6, 21.06], [-6.25, 2.74, 20.67], [-2.56, 0.01, 20.62], [-7.36, 6.15, 20.2], [-5.22, 0.87, 20.11], [-9.97, 7.04, 19.62], [-7.88, 1.74, 19.55], [1.2, 7.97, 19.09], [-8.05, 7.89, 19.14], [-3.58, 0.37, 18.78], [-13.43, 0.57, 18.64], [-6.24, 1.22, 18.32], [-1.63, 1.25, 17.98], [-6.6, 7.22, 17.61], [-4.37, 2.12, 17.7], [1.25, 4.84, 29.27], [-8.79, 5.11, 29.23], [-1.55, 5.78, 28.86], [-10.75, 5.77, 28.9], [-3.55, 6.44, 28.43], [0.36, 6.67, 28.44], [-7.25, 4.61, 28.02], [-1.67, 7.35, 28.1], [-9.21, 5.27, 27.51], [-4.38, 8.25, 27.65], [1.98, 6.13, 27.08], [-8.75, 3.58, 26.91], [-0.64, 7.01, 26.54], [-10.8, 4.26, 26.46], [-2.68, 7.68, 26.1], [0.36, 5.14, 25.96], [-8.05, 0.29, 25.56], [-1.68, 5.82, 25.56], [-9.17, 3.72, 25.12], [-4.3, 6.7, 25.02], [-11.81, 4.61, 24.59], [-7.82, 4.8, 24.47], [-0.64, 5.48, 24.06], [-9.87, 5.48, 24.05], [-2.67, 6.15, 23.63], [1.28, 6.37, 23.51], [-5.3, 7.03, 23.09], [-0.75, 7.04, 23.08], [-8.26, 4.95, 22.67], [-3.38, 7.92, 22.54], [-10.87, 5.83, 22.13], [-7.85, 3.28, 22.01], [0.29, 6.71, 21.59], [-9.87, 3.95, 21.59], [-1.75, 7.38, 21.19], [1.29, 4.84, 21.06], [-4.41, 8.24, 20.65], [-0.72, 5.51, 20.62], [-8.29, 3.4, 20.2], [-3.38, 6.38, 20.11], [-10.86, 4.33, 19.61], [-6.05, 7.23, 19.45], [0.29, 5.19, 19.09], [-8.95, 5.15, 19.12], [-1.75, 5.84, 18.78], [-11.62, 6.1, 18.63], [-4.39, 6.72, 18.29], [0.18, 6.81, 18.1], [-7.29, 4.54, 17.74], [-2.54, 7.63, 17.96], [0.33, 2.09, 29.27], [-9.71, 2.36, 29.23], [-2.47, 3.02, 28.86], [-11.66, 3.02, 28.9], [-4.47, 3.69, 28.43], [-0.56, 3.92, 28.44], [-8.16, 1.86, 28.02], [-2.59, 4.59, 28.1], [-10.13, 2.51, 27.51], [-5.3, 5.5, 27.65], [1.06, 3.37, 27.08], [-9.67, 0.83, 26.91], [-1.56, 4.25, 26.54], [-11.72, 1.51, 26.46], [-3.6, 4.93, 26.1], [-0.56, 2.39, 25.96], [-6.22, 5.8, 25.56], [-2.6, 3.06, 25.56], [-10.08, 0.96, 25.12], [-5.22, 3.94, 25.02], [-12.73, 1.85, 24.59], [-8.74, 2.05, 24.47], [-1.56, 2.72, 24.06], [-10.79, 2.73, 24.05], [-3.59, 3.39, 23.63], [0.36, 3.62, 23.51], [-6.22, 4.28, 23.09], [-1.67, 4.28, 23.08], [-9.18, 2.19, 22.67], [-4.3, 5.16, 22.55], [-11.78, 3.07, 22.13], [-8.76, 0.52, 22.0], [-0.63, 3.95, 21.59], [-10.79, 1.2, 21.58], [-2.66, 4.62, 21.2], [0.37, 2.09, 21.06], [-5.32, 5.5, 20.65], [-1.63, 2.75, 20.62], [-9.21, 0.62, 20.18], [-4.27, 3.62, 20.14], [-11.79, 1.54, 19.62], [-6.96, 4.48, 19.52], [-0.63, 2.41, 19.08], [-9.87, 2.38, 19.1], [-2.65, 3.09, 18.78], [-12.5, 3.34, 18.65], [-5.32, 3.93, 18.36], [-0.71, 3.99, 18.11], [-8.3, 1.7, 17.84], [-3.51, 4.84, 17.89]], "largest_force_eV_per_A": 0.029}, "run_times": ["structure search with the learned potential PET-MAD and D3 (240 atoms): 641 s on 16 vCPUs (AMD EPYC).", "r²SCAN+rVV10 relaxation of a slab in our DFT code, 5 runs (90 to 240 atoms): 118 to 1,241 s each on 16 vCPUs (Intel Xeon).", "r²SCAN+rVV10 single point of a slab in our DFT code, 2 runs (240 atoms): 463 to 616 s each on 60 vCPUs (AMD EPYC, Intel Xeon).", "r²SCAN+rVV10 single point of a slab in our DFT code, 3 runs (90 to 150 atoms): 206 to 303 s each on 16 vCPUs (Intel Xeon)."]}